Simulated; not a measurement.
{"formula": "CaZn2F6", "space_group": "P-31m", "property": "orbital make-up of the electronic states", "method": {"name": "r²SCAN, with Löwdin's projections of the states", "program": "our DFT code", "known_error": "In our tests on 61 crystals, our DFT code and VASP agreed within 0.05 eV on a centre and 1 point on a share nine times in ten, but another choice of orbitals often changes a share by 10 to 60% of itself, and typically moves a centre by 0.1 eV, or by 0.3 for an early metal's d and 0.7 for a metal's p."}, "notes": ["Our DFT code projects the states on free atoms' orbitals, made orthogonal by Löwdin's method, and our own script averages over energy, so counts and shares are approximate.", "A shell's centre is the mean energy of the middle 80% of its filled states, over all its element's atoms, and its marks are the means around their 10% and 90% points. Its count includes its share of the bonds, so a formally empty shell has one too.", "What a shell has below the lowest energy that is counted, as in the 2s bands of N, O and F, is left out, so its count can be short.", "In our tests against measurement (in arXiv:1505.05245 and arXiv:2007.11150), r²SCAN put the d states of Zn and Cd 1.6 to 3.2 eV too high.", "Energies are from the valence-band top, and states are counted down to −12 eV, or −17 for Zn 3d. A shell may have gaps between its marks, so its centre is a mean and needn't be a level. Weight in a distant band can pull a mark far out, and the centre too.", "The shares of the highest filled and the lowest empty state are means over any states that are degenerate with them. Those within 0.3 eV can differ, since a flatter band nearby can outweigh that state.", "The empty d shell of Ca is projected on for the shares, and not for the counts.", "The d shell of Ca is wide enough to take in part of the neighbours' states, so its weight in the filled states can be too high.", "The remaining notes are on the crystal's structure and ground state.", "The gap of a halide in r²SCAN is typically 25 to 35% too narrow, by our tests."], "caution": "Some of these results are doubtful; see the notes after them.", "values": {"filled_shells": {"Zn 3d": {"electrons_per_atom": 10.0, "centre_eV": -2.66, "lower_mark_eV": -4.2, "upper_mark_eV": -0.4}, "F 2p": {"electrons_per_atom": 5.8, "centre_eV": -2.42, "lower_mark_eV": -4.3, "upper_mark_eV": -0.6}}, "shares_within_0.3_eV_of_the_valence_band_top_percent": {"F 2p": 58, "Zn 3d": 41, "Ca 3d": 1, "the rest": 1}, "shares_within_0.3_eV_of_the_conduction_band_bottom_percent": {"F 2p": 6, "the rest": 94}, "shares_of_the_highest_filled_state_percent": {"F 2p": 61, "Zn 3d": 39}, "shares_of_the_lowest_empty_state_percent": {"F 2p": 4, "the rest": 96}}, "structure": {"cell": {"a": 5.25, "c": 4.883}, "sites": [["Ca", "1a", 0, 0, 0], ["Zn", "2d", "1/3", "2/3", 0.5], ["F", "6k", 0.3516, 0, 0.2746]], "relaxed_in": "r²SCAN", "starting_structure": "a calculated one from the Alexandria database"}, "ground_state": {"method": "r²SCAN", "program": "our DFT code", "energy_above_hull_meV_per_atom": 17, "magnetic_order": "none"}, "notes_on_the_results": {"notes": ["The rest of the states lies in shells that aren't named, such as most elements' outer s, or in no orbital, as between the atoms. At the conduction-band bottom it is so large that the named shells are a poor description. Most metals' empty p shells aren't projected on, so their neighbours' counts and shares take in part of that weight."]}, "run_times": {"this_property": ["Our DFT code, r²SCAN single point with density of states, 2 runs (9 atoms, 180 k-points, 12×12×12 k-mesh for the density of states): 6 to 8 s each on 16 vCPUs (AMD EPYC).", "Of these, the runs added for the analysis of the shells (methods run: r²SCAN) used 2.1 vCPU-minutes.", "Of these, the runs added for the analysis of the band edges (methods run: r²SCAN) used 96 vCPU-seconds.", "A calculation may also rest on runs that weren't added for it."]}}